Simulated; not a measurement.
{"formula": "GdMgAg", "space_group": "P-62m", "property": "electric field gradients and quadrupole couplings", "method": {"name": "r²SCAN", "program": "dft", "known_error": "In our tests on 74 crystals, none a known magnet or with a U, 83 quadrupole couplings lay typically 10% from the measured ones, but small ones can be far off, and in four salts with nearly degenerate d orbitals Fe's Mössbauer splittings were mostly 1.6 to 3 times too large."}, "notes": ["The gradients are for atoms at rest. Vzz is the tensor's principal value of largest size. A coupling is the size of eQVzz/h, for the isotope's tabulated quadrupole moment Q (Stone, IAEA, INDC(NDS)-0833, 2021). A site's number counts its element's sites in the structure's order.", "Spin–orbit coupling is left out, which can move the gradients at and beside Gd. In our tests it moved some heavy elements' by next to nothing, and Bi's in Bi₂Se₃ by over half.", "The gradient at Gd is less sure than the known error says: in our tests on three metals, Gd's was 0.4 to 1.6 times the measured one.", "The remaining notes are on the crystal's structure and ground state.", "r²SCAN can choose the wrong magnetic order in a metal."], "caution": "Some of these results are doubtful; see the notes after them.", "values": {"sites": {"Gd": {"Vzz_1e21_V_per_m2": 4.95, "asymmetry": 0.19, "isotope": "155Gd", "quadrupole_coupling_size_MHz": 152, "highest_NQR_line_MHz": 76.5}, "Mg": {"Vzz_1e21_V_per_m2": -0.34, "asymmetry": 0.15, "Vzz_axis": "at right angles to c", "isotope": "25Mg", "quadrupole_coupling_size_MHz": 1.63, "highest_NQR_line_MHz": 0.488}, "Ag1": {"Vzz_1e21_V_per_m2": 1.24, "asymmetry": 0.2}, "Ag2": {"Vzz_1e21_V_per_m2": 4.69, "asymmetry": 0.25}}}, "structure": {"cell": {"a": 7.59, "c": 4.317}, "sites": [["Gd", "3f", 0.4153, 0, 0], ["Mg", "3g", 0.7588, 0, 0.5], ["Ag", "1a", 0, 0, 0], ["Ag", "2d", "1/3", "2/3", 0.5]], "relaxed_in": "r²SCAN", "starting_structure": "a calculated one from the Open Quantum Materials Database"}, "ground_state": {"method": "r²SCAN", "program": "dft", "energy_above_hull_meV_per_atom": 0, "magnetic_order": "antiferromagnetic", "kind_of_order_is_decided_in_this_method": false}, "notes_on_the_results": {"notes": ["At Gd, Ag1 and Ag2, a coarser mesh of k-points may change the gradient by up to a quarter, or by 0.04 × 10²¹ V/m² where it is small.", "The gradients are those of the magnetic state, whose order, uneven filling of the orbitals or slight distortion can give a site a gradient or an asymmetry that the structure's symmetry forbids. Where it makes a site's atoms differ, the largest is given. Vzz runs from −0.34 to +0.25 at Mg, from +3.63 to +4.95 at Gd and from +4.25 to +4.69 at Ag2. An NQR line leaves out the hyperfine field of that order, which would split it.", "The remaining notes are on the crystal's structure and ground state.", "The magnetic order is undecided, since the lowest states are too close to rank with confidence.", "In its magnetic order, a distortion strains the crystal by up to 0.6% and shifts atoms by up to 0.02 Å, which is averaged out in the structure that is given."]}, "run_times": {"this_property": ["r²SCAN single point with electric field gradients, 2 runs (18 atoms, spin-polarised): 2.3 min (245 k-points) and 3.1 min (480 k-points) on 16 vCPUs (AMD EPYC)."]}}